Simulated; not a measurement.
{"formula": "Ba2CuScO4", "space_group": "P4/mmm", "property": "orbital make-up of the electronic states", "method": {"name": "r²SCAN, with Löwdin's projections of the states", "program": "our DFT code", "known_error": "In our tests on 61 crystals, our DFT code and VASP agreed within 0.05 eV on a centre and 1 point on a share nine times in ten, but another choice of orbitals often changes a share by 10 to 60% of itself, and typically moves a centre by 0.1 eV, or by 0.3 for an early metal's d and 0.7 for a metal's p."}, "notes": ["Our DFT code projects the states on free atoms' orbitals, made orthogonal by Löwdin's method, and our own script averages over energy, so counts and shares are approximate.", "A shell's centre is the mean energy of the middle 80% of its filled states, over all its element's atoms, and its marks are the means around their 10% and 90% points. Its count includes its share of the bonds, so a formally empty shell has one too.", "What a shell has below the lowest energy that is counted, as in the 2s bands of N, O and F, is left out, so its count can be short.", "Energies are from the valence-band top, and states are counted down to −12 eV, or −17 for Ba 5p. A shell may have gaps between its marks, so its centre is a mean and needn't be a level. Weight in a distant band can pull a mark far out, and the centre too.", "The shares of the highest filled and the lowest empty state are means over any states that are degenerate with them. Those within 0.3 eV can differ, since a flatter band nearby can outweigh that state.", "The rest of the states lies in shells that aren't named, such as most elements' outer s, or in no orbital, as between the atoms. At the lowest empty state it is so large that the named shells are a poor description. Most metals' empty p shells aren't projected on, so their neighbours' counts and shares take in part of that weight.", "The empty d shell of Ba is projected on for the shares, and not for the counts.", "The d shells of Ba and Sc are wide enough to take in part of the neighbours' states, so their weight in the filled states can be too high.", "These states are calculated without spin–orbit coupling, which would split Ba 5p.", "The remaining notes are on the crystal's structure and ground state.", "r²SCAN puts Cu's and Ag's filled d levels too high, so such a compound's gap is typically 0.8 to 1.5 eV too narrow, and can close."], "structure": {"cell": {"a": 4.132, "c": 7.957}, "sites": [["Ba", "2g", 0, 0, 0.2675], ["Cu", "1c", 0.5, 0.5, 0], ["Sc", "1d", 0.5, 0.5, 0.5], ["O", "2e", 0, 0.5, 0.5], ["O", "2h", 0.5, 0.5, 0.2244]], "relaxed_in": "r²SCAN", "starting_structure": "a calculated one from the Materials Project"}, "values": {"filled_shells": {"Ba 5p": {"electrons_per_atom": 5.9, "centre_eV": -11.6, "lower_mark_eV": -12.0, "upper_mark_eV": -11.0}, "Cu 3d": {"electrons_per_atom": 9.5, "centre_eV": -1.7, "lower_mark_eV": -3.5, "upper_mark_eV": -0.2}, "Sc 3d": {"electrons_per_atom": 1.3, "centre_eV": -2.82, "lower_mark_eV": -4.5, "upper_mark_eV": -1.6}, "O 2p": {"electrons_per_atom": 5.2, "centre_eV": -2.35, "lower_mark_eV": -3.9, "upper_mark_eV": -0.7}}, "shares_within_0.3_eV_of_the_valence_band_top_percent": {"O 2p": 50, "Cu 3d": 45, "Ba 5d": 2, "Sc 3d": 1, "the rest": 2}, "shares_within_0.3_eV_of_the_conduction_band_bottom_percent": {"Ba 5d": 48, "O 2p": 10, "Cu 3d": 2, "Sc 3d": 2, "the rest": 39}, "shares_of_the_highest_filled_state_percent": {"O 2p": 59, "Cu 3d": 39, "the rest": 2}, "shares_of_the_lowest_empty_state_percent": {"Ba 5d": 46, "O 2p": 14, "the rest": 40}}, "ground_state": {"method": "r²SCAN", "program": "our DFT code", "energy_above_hull_meV_per_atom": 0, "magnetic_order": "none"}, "notes_on_the_results": {"notes": ["The highest energy at which Ba 5p holds most of the states is −11.24 eV, and the next band begins 6.20 eV above that."]}, "run_times": {"this_property": ["Our DFT code, r²SCAN single point with density of states, 2 runs (8 atoms, 144 k-points, 1,372-point k-mesh for the density of states): 8 to 10 s each on 16 vCPUs (AMD EPYC).", "Of these, the runs added for the analysis of the shells (methods run: r²SCAN) used 2.1 vCPU-minutes.", "Of these, the runs added for the analysis of the band edges (methods run: r²SCAN) used 2.7 vCPU-minutes.", "A calculation may also rest on runs that weren't added for it."]}}